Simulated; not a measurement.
{"formula": "Ba3Ca4Au4", "space_group": "Immm", "property": "electric field gradients and quadrupole couplings", "method": {"name": "r²SCAN", "program": "dft", "known_error": "These runs use's own PAW data, which differ from the ground state's."}, "notes": ["The gradients are for atoms at rest. Vzz is the tensor's principal value of largest size. A coupling is the size of eQVzz/h, for the isotope's tabulated quadrupole moment Q (Stone, IAEA, INDC(NDS)-0833, 2021). A site's number counts its element's sites in the structure's order.", "Spin–orbit coupling is left out, which can move the gradients at and beside Au. In our tests it moved some heavy elements' by next to nothing, and Bi's in Bi₂Se₃ by over half."], "caution": "Some of these results are doubtful; see the notes after them.", "values": {"sites": {"Ba1": {"Vzz_1e21_V_per_m2": -4.18, "asymmetry": 0.63, "isotope": "137Ba", "quadrupole_coupling_size_MHz": 23.8, "highest_NQR_line_MHz": 12.7}, "Ba2": {"Vzz_1e21_V_per_m2": -4.18, "asymmetry": 0.37, "isotope": "137Ba", "quadrupole_coupling_size_MHz": 23.9, "highest_NQR_line_MHz": 12.2}, "Ca": {"Vzz_1e21_V_per_m2": 0.64, "asymmetry": 0.79, "isotope": "43Ca", "quadrupole_coupling_size_MHz": 0.63, "highest_NQR_line_MHz": 0.126}, "Au1": {"Vzz_1e21_V_per_m2": -9.32, "asymmetry": 0.56, "Vzz_axis": "along c", "isotope": "197Au", "quadrupole_coupling_size_MHz": 123, "highest_NQR_line_MHz": 64.8}, "Au2": {"Vzz_1e21_V_per_m2": 11.4, "asymmetry": 0.38, "Vzz_axis": "along a", "isotope": "197Au", "quadrupole_coupling_size_MHz": 151, "highest_NQR_line_MHz": 77.1}}}, "structure": {"cell": {"a": 4.374, "b": 9.466, "c": 17.6}, "sites": [["Ba", "2a", 0, 0, 0], ["Ba", "4j", 0.5, 0, 0.3965], ["Ca", "8l", 0, 0.3121, 0.3255], ["Au", "4h", 0, 0.2211, 0.5], ["Au", "4i", 0, 0, 0.2443]], "relaxed_in": "r²SCAN", "starting_structure": "a calculated one from the Alexandria database"}, "ground_state": {"method": "r²SCAN", "program": "dft", "energy_above_hull_meV_per_atom": 38, "magnetic_order": "none"}, "notes_on_the_results": {"notes": ["By Löwdin's projections in the DFT code, Au1's d orbitals hold 9.72 electrons, and dxy + dx²−y² − (dxz + dyz)/2 − dz² is +0.01, with z along the axis of Vzz; Au2's d orbitals hold 9.68 electrons, and dxy + dx²−y² − (dxz + dyz)/2 − dz² is +0.01, with z along the axis of Vzz. These counts move charge from anions to cations, so they compare only between sites with like neighbours, and to about 0.03 electron. A positive imbalance makes Vzz more positive, but uneven p orbitals, which aren't counted, often outweigh it.", "The gradient at Au1 and Au2 is less sure than the known error says. Those of linear gold(I) were 11 to 38% too small, and those of square-planar gold(III) up to 1.9 mm/s off, most of all where the measured one is near zero.", "At Ba1, Ba2 and Ca, a coarser mesh of k-points may change the gradient by up to a quarter, or by 0.04 × 10²¹ V/m² where it is small."]}, "run_times": {"this_property": ["r²SCAN single point with electric field gradients (11 atoms, 512 k-points): 86 s on 4 vCPUs (Intel Xeon).", "r²SCAN single point with electric field gradients on a coarser k-mesh as a check (11 atoms, 288 k-points): 75 s on 4 vCPUs (Intel Xeon).", "r²SCAN single point (11 atoms, 288 k-points): 13 s on 16 vCPUs (AMD EPYC).", "Together these used 14 vCPU-minutes."]}}